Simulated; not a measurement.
{"formula": "CaSnN2", "space_group": "I-42d", "property": "Bader charges", "method": {"name": "r²SCAN, with Bader's analysis of the density", "program": "our DFT code", "known_error": "In our tests on over 100 crystals, our DFT code's and VASP's mean charges of an element differed by 0.01 e in the median, and by about 0.3 e at most, in perchlorates, where our DFT code's match a calculation with all the electrons."}, "notes": ["A Bader charge is not an oxidation state: in a salt it's usually smaller, and in an alloy it also counts how the atoms share the space.", "Our own script averages the atoms' charges, and gives any maximum of the density on a bond between two like atoms of a non-metal or metalloid to those atoms.", "The values leave out spin–orbit coupling.", "The remaining notes are on the crystal's structure and ground state.", "The gap in r²SCAN is typically 20 to 30% too narrow, by our tests."], "structure": {"cell": {"a": 5.647, "c": 7.919}, "sites": [["Ca", "4a", 0, 0, 0], ["Sn", "4b", 0, 0, 0.5], ["N", "8d", 0.2964, 0.25, 0.125]], "relaxed_in": "r²SCAN", "starting_structure": "a calculated one from the Alexandria database"}, "values": {"mean_charges_e": {"Ca": 1.51, "Sn": 1.94, "N": -1.72}, "mean_basin_volumes_Å3": {"Ca": 13.1, "Sn": 14.5, "N": 17.7}}, "ground_state": {"method": "r²SCAN", "program": "our DFT code", "energy_above_hull_meV_per_atom": 48, "magnetic_order": "none"}, "notes_on_the_results": {"notes": ["The remaining notes are on the crystal's structure and ground state.", "The crystal lies 48 meV per atom above another structure of this formula, one from Alexandria in space group R-3m."]}, "run_times": {"this_property": ["Our DFT code, r²SCAN single point with Bader charges (8 atoms, 7×7×7 k-mesh): 11 s on 4 vCPUs (Intel Xeon)."]}}